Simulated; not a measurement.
{"formula": "Au2PdSn", "space_group": "P4/mmm", "property": "relaxed structure and formation energy", "method": {"name": "r²SCAN", "program": "dft", "known_error": "On alloys and other crystals with few anions or none in our tests, it missed measured formation enthalpies by 0.05 eV per atom and volumes by 1.5% on average. Its competing phases and elements may have used any of our builds. Put on one zero, their energies agreed within 0.13 meV per atom in nine of ten, but about one magnetic run in fifty ended in another state."}, "notes": ["A learned potential took the relaxation's first steps, and DFT finished it. No distortion of lower symmetry was looked for, except any that an order of spins or orbitals brings, so the crystal may be unstable against one.", "The values with spin–orbit coupling rest on a further run, with no atom moved. All the others leave it out.", "The hull is built from a list of measured and predicted phases of these elements, in the same method. Most of those were relaxed by a learned potential and then loosely by DFT, which in a few left the potential's cell as it was.", "In our tests the cohesive energies of 22 transition metals missed by 0.4 eV per atom on average, and a compound carries its elements' errors in proportion.", "The states at the Fermi level are averaged over about 0.1 eV.", "The formation energy is relative to fcc Au, fcc Pd (ferromagnetic in r²SCAN, unlike the real metal; the moments lower that metal by about 10 meV per Pd atom) and grey Sn.", "Our list of phases has no other structure of this formula, so none was compared.", "r²SCAN puts grey tin, the reference for Sn, about 0.1 eV per atom too far below white tin, the metal (against the real difference in Mehl et al., arXiv:2010.07168). So a metal's formation energy can be about 0.1 eV too high for each Sn atom, as our fit to measured intermetallics also finds, with a wide scatter. That changes its energy above the hull only where elemental Sn is a competing phase."], "structure": {"cell": {"a": 4.078, "c": 4.289}, "sites": [["Au", "2e", 0, 0.5, 0.5], ["Pd", "1a", 0, 0, 0], ["Sn", "1c", 0.5, 0.5, 0]], "relaxed_in": "r²SCAN", "before_relaxation": {"source": "a calculated one from the Alexandria database", "space_group": "P4/mmm", "cell": {"a": 4.094, "c": 4.38}, "sites": [["Au", "2e", 0, 0.5, 0.5], ["Pd", "1a", 0, 0, 0], ["Sn", "1c", 0.5, 0.5, 0]]}}, "values": {"formation_energy_eV_per_atom": -0.15, "energy_above_hull_meV_per_atom": 101, "cohesive_energy_eV_per_atom": 3.7, "band_gap_eV": 0.0, "states_at_fermi_level_per_eV_per_atom": 0.42, "unenhanced_sommerfeld_coefficient_mJ_per_K2_per_mol_of_atoms": 1.0, "density_g_per_cm3": 14.41, "volume_Å3_per_atom": 17.83, "magnetic_order": "none", "formation_energy_with_spin_orbit_eV_per_atom": -0.149, "band_gap_with_spin_orbit_eV": 0.0, "states_at_fermi_level_with_spin_orbit_per_eV_per_atom": 0.43, "dimensions_of_bonding": 3, "is_polar": false, "nearest_neighbours_Å": {"Au–Au": 2.88, "Pd–Sn": 2.88}, "neighbours": {"Au": "4 Au at 2.88 Å, 4 Pd at 2.96 Å and 4 Sn at 2.96 Å [cuboctahedron]", "Pd": "4 Sn at 2.88 Å and 8 Au at 2.96 Å [cuboctahedron]", "Sn": "4 Pd at 2.88 Å and 8 Au at 2.96 Å [cuboctahedron]"}, "lowest_mixture_of_other_formulas": [{"formula": "PdSn", "space_group": "Pnma", "share_of_atoms": 0.5, "formation_energy_eV_per_atom": -0.503, "structure_is_from": "the Materials Project"}, {"formula": "Au", "share_of_atoms": 0.5}], "energy_above_that_mixture_meV_per_atom": 101}, "notes_on_the_results": {"notes": ["No lower state came from starting with parallel or opposed spins."]}, "run_times": {"relaxation_and_ground_state": ["The learned potential PET-MAD, first guess at the structure, which DFT may not use (4 atoms): 11 s on 4 vCPUs (Intel Xeon).", "r²SCAN single point, 9 runs: from 9 s (4 atoms, 432 k-points, light settings) to 20 s (8 atoms, 216 k-points, spin-polarised, light settings) on 4 vCPUs (Intel Xeon), summing to 2.1 min.", "r²SCAN relaxation (4 atoms, 500 k-points, 9 steps): 23 s on 4 vCPUs (Intel Xeon).", "r²SCAN relaxation (4 atoms, 2,816 k-points, 6 steps): 19 s on 16 vCPUs (Intel Xeon).", "r²SCAN single point with band energies (4 atoms, 588 k-points, bands at 283 k-points): 10 s on 4 vCPUs (Intel Xeon).", "r²SCAN single point with density of states (4 atoms, 2,000 k-points): 62 s on 4 vCPUs (Intel Xeon).", "r²SCAN+SOC single point with density of states (4 atoms, 2,000 k-points): 31 s on 16 vCPUs (Intel Xeon).", "Together these used 29 vCPU-minutes."]}}